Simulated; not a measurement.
{"material": "amorphous Si₃N₄", "defect": "Ti in place of Si", "method": "These results are calculated by density functional theory, in the hybrid HSE06 unless a key names another functional. The film is modelled by 6 periodic cells, with no surface, which were chosen from 32 for a low energy, a wide gap and few dangling bonds. First learned NEP potentials quenched them from the melt at about 20 K/ps and a chosen density, with springs against gas molecules, and the learned PET-MAD-S 1.6 annealed those. r²SCAN then aged each by keeping whichever of over 100 local disturbances lowered it, and r²SCAN+rVV10 relaxed it to zero stress. Plain r²SCAN then relaxed its atoms once more. Each site is a random Si atom of a cell. The film only relaxes about the defect, and isn't melted or annealed with it, so an impurity that was there during growth may be bonded otherwise. Our plane-wave PAW DFT code relaxed each charge at fixed volume and spin, first in r²SCAN (500 eV) from distorted starts and from the neighbouring charges' structures, and then in HSE06 (450 eV) from the best of those, at Γ. Spin–orbit coupling and zero-point motion are left out. Charged cells have Kumagai and Oba's correction, and vertical levels that of Gake et al., both in our own code, with the film's dielectric constants from perturbation theory in r²SCAN, at Γ in one to three of its cells.", "known_error": "In our tests, mostly on vacancies, H and main-group guests in oxides and nitrides, a site's thermodynamic level in HSE06 moved by 0.05 eV in VASP at the same structures (root mean square), by 0.2 in a cell four times as large, and by 0.2 with 60% more starts, which moved a mean of six sites by 0.1. Most hardly moved, and a few by 1 eV or more. Those starts moved HSE06's vertical levels by 0.4 eV, and formation energies in both HSE06 and r²SCAN by 0.2, apart from two sites in Si₃N₄. Where we compared them, HSE06's gaps of such cells lay from about 1.5 eV under measured ones (SiO₂ and AlN) to about 1 over (Nb₂O₅), so whether a level near an edge is in a real film's gap isn't settled.", "check_against_measurements": "We found no measured level of an identified defect in an amorphous nitride. In HSE06, eleven vertical levels in amorphous oxides were 0.9 eV from measured absorption, photoemission and detrapping energies (root mean square), which misses our bar of 0.6, though an absorption also has the attraction that these leave out. The error in a change was 1.2 eV, against 2.1 for predicting none. HSE06's thermodynamic levels in two silicate glasses failed against redox potentials in melts: under 80% of pairs were in order, and changes were worse than predicting none. A melt compensates each charge and these cells don't, and the errors follow the defect's charge, by about 1 eV for each unit.", "definitions": "A level is the Fermi level at which two relaxed charges are equal in energy, whatever barrier lies between them. A vertical level keeps the atoms of its first charge, and has no attraction between electron and hole. Each method's edges are its own highest filled and lowest empty levels of the same cell with nothing added. They can be tail states, and they and the film's own traps can lie on the miscoordinated atoms that a fast quench leaves. U is the level at which a charge gains an electron less that at which it loses one. It is given only at sites where every carrier is on or beside the defect, and the spin on the Ti changes in both steps with no bond between anions made or broken, so its mean needn't be the difference of the mean levels. A carrier counts as spread if under about half of it lies in a sphere of 15 atoms' volume. So small a cell can't hold a shallow, hydrogen-like state. A state with no unpaired electron is spin-restricted. Each method has its own state of each charge, which is the lowest that it found, except that one with a spread carrier has to be 0.7 eV lower to count, and one with a carrier trapped elsewhere 0.5 eV. Charges that weren't tried can be lower, as the film itself can trap further carriers. A bond is any contact within 0.45 Å of the covalent radii's sum that no third atom bridges at over 80°. Formation energies have the Fermi level at the method's own valence edge, and exchange atoms with ω-Ti and Si. They leave out what the glass itself gained, where undoing the defect shows a gain. If the Ti held all the change, its formal valence would be the charge plus 4. An atom's spin or share is that in its Voronoi cell.", "charges_tried": ["+1", "0", "−1", "−2"], "site": "4 of 6", "place_angstrom": [4.94, 7.01, 5.02], "bonds_of_the_Si_that_was_there_in_r2scan": "N at 1.75, N at 1.79, N at 1.84, N at 1.91, N at 2.05 Å", "the_host_cells_atoms_by_number_of_bonds_in_r2scan": {"N": {"2": 3, "3": 56, "4": 5}, "Si": {"4": 46, "5": 2}}, "structure_before_relaxing_made_from_the_r2scan_host": {"lattice_angstrom": [[10.895, -0.11, -0.23], [-0.111, 10.593, 0.037], [-0.231, 0.037, 10.568]], "positions_angstrom": {"N1": [8.18, 4.23, 0.93], "N2": [6.52, 0.1, 9.46], "N3": [7.82, 9.2, 4.79], "N4": [3.16, 2.53, 0.58], "N5": [0.16, 4.86, 8.09], "N6": [5.73, 0.32, 6.84], "N7": [5.23, 3.56, 2.25], "N8": [5.9, 0.13, 4.06], "N9": [1.57, 10.33, 7.78], "N10": [7.11, 6.58, 0.59], "N11": [5.29, 4.15, 7.15], "N12": [2.09, 9.65, 10.44], "N13": [7.27, 9.54, 2.02], "N14": [4.32, 7.58, 6.56], "N15": [3.23, 3.65, 5.17], "N16": [2.48, 4.24, 2.72], "N17": [7.47, 2.34, 8.16], "N18": [1.25, 0.19, 2.22], "N19": [9.86, 2.35, 6.88], "N20": [9.54, 6.27, 9.98], "N21": [8.59, 1.46, 0.4], "N22": [4.88, 6.47, 9.06], "N23": [1.02, 7.09, 6.51], "N24": [9.58, 3.28, 4.01], "N25": [4.81, 5.26, 4.49], "N26": [6.9, 1.74, 2.34], "N27": [1.92, 1.7, 6.45], "N28": [6.91, 8.38, 7.76], "N29": [8.71, 10.39, 7.96], "N30": [4.51, 9.2, 8.72], "N31": [4.66, 8.19, 0.63], "N32": [4.71, 6.1, 1.79], "N33": [8.92, 7.16, 2.11], "N34": [7.29, 5.13, 8.63], "N35": [2.18, 9.92, 4.8], "N36": [9.76, 3.53, 9.56], "N37": [10.87, 2.75, 1.55], "N38": [7.17, 5.26, 3.31], "N39": [8.37, 8.78, 10.25], "N40": [5.85, 2.62, 10.38], "N41": [7.79, 4.11, 5.99], "N42": [1.22, 1.8, 4.05], "N43": [1.27, 2.48, 8.97], "N44": [5.33, 8.03, 3.6], "N45": [9.33, 7.93, 6.5], "N46": [3.6, 4.05, 9.38], "N47": [-0.28, 8.82, 8.97], "N48": [2.66, 8.55, 2.48], "N49": [1.31, 4.8, 0.21], "N50": [10.42, 10.21, 5.78], "N51": [2.99, 6.85, 4.39], "N52": [9.47, 0.51, 3.03], "N53": [5.72, 2.46, 4.88], "N54": [2.82, 5.52, 7.28], "N55": [0.02, 5.5, 2.73], "N56": [2.38, 7.81, 8.79], "N57": [3.78, 1.49, 3.0], "N58": [8.13, 1.24, 5.53], "N59": [3.88, 1.31, 8.79], "N60": [9.49, 5.95, 4.81], "N61": [0.95, 4.51, 5.32], "N62": [0.29, 7.95, 4.06], "N63": [0.25, 8.2, 1.18], "N64": [6.75, 6.78, 5.57], "Si65": [7.53, 9.54, 8.91], "Si66": [2.08, 3.61, 10.06], "Si67": [6.29, 0.96, 5.51], "Si68": [5.5, 5.11, 2.94], "Si69": [5.27, 7.87, 7.98], "Si70": [10.62, 7.15, 2.35], "Si71": [8.03, 5.71, 1.96], "Si72": [5.34, 6.65, 0.23], "Si73": [1.35, 0.1, 6.06], "Si74": [7.65, 8.09, 6.18], "Si75": [7.79, 5.53, 4.99], "Si76": [4.2, 5.05, 8.19], "Si77": [5.13, 0.16, 8.33], "Si78": [10.46, 7.28, 5.35], "Si79": [6.63, 3.06, 1.33], "Si80": [-0.21, 3.17, 8.38], "Si81": [4.85, 3.74, 5.55], "Si82": [8.1, 0.59, 1.91], "Si83": [1.75, 2.88, 5.28], "Si84": [2.38, 0.58, 3.5], "Si85": [2.02, 8.28, 4.08], "Si86": [7.11, 1.65, 9.69], "Si87": [3.44, 8.7, 9.91], "Si88": [10.62, 5.05, 9.49], "Si89": [6.99, 3.97, 7.55], "Si90": [8.9, 2.9, 5.45], "Si91": [9.89, 9.35, 7.28], "Si92": [9.53, 2.9, 0.5], "Si93": [7.93, 5.56, 10.0], "Si94": [7.91, 8.21, 1.15], "Si95": [9.12, -0.08, 4.68], "Si96": [0.98, 4.37, 1.87], "Si97": [1.35, 9.15, 8.96], "Si98": [4.19, 7.75, 2.26], "Si99": [2.68, 7.22, 7.19], "Si100": [3.54, 2.98, 2.14], "Si101": [11.0, 1.32, 2.58], "Si102": [2.93, 5.1, 4.26], "Si103": [5.48, 1.63, 3.37], "Si104": [6.51, 9.3, 3.63], "Si105": [1.56, 9.36, 1.39], "Si106": [1.18, 5.39, 6.84], "Si107": [2.27, 1.35, 8.1], "Si108": [10.42, 4.69, 4.07], "Si109": [8.53, 1.32, 7.27], "Si110": [9.9, 7.98, 10.1], "Si111": [4.21, 2.55, 9.93], "Ti112": [4.94, 7.01, 5.02]}}, "gap_in_hse06_ev": 4.14, "gap_in_r2scan_ev": 3.26, "levels": [{"charges": "+1/0", "above_valence_edge_in_hse06_ev": 0.33, "below_conduction_edge_in_hse06_ev": 3.81, "above_valence_edge_in_r2scan_ev": -0.2, "notes_on_hse06": ["Here a carrier lies mainly on the film's atoms beyond the defect's first neighbours at charge +1, in a trap that the film has anyway or that the defect made."]}, {"charges": "0/−1", "above_valence_edge_in_hse06_ev": 2.63, "below_conduction_edge_in_hse06_ev": 1.51, "above_valence_edge_in_r2scan_ev": 2.26}, {"charges": "−1/−2", "above_valence_edge_in_hse06_ev": 2.6, "below_conduction_edge_in_hse06_ev": 1.54, "above_valence_edge_in_r2scan_ev": 1.77, "notes_on_hse06": ["Here a carrier lies mainly on the film's atoms beyond the defect's first neighbours at charge −2, in a trap that the film has anyway or that the defect made."]}, {"charges": "0/−2", "above_valence_edge_in_hse06_ev": 2.62, "below_conduction_edge_in_hse06_ev": 1.52, "above_valence_edge_in_r2scan_ev": 2.01, "notes_on_hse06": ["Here a carrier lies mainly on the film's atoms beyond the defect's first neighbours at charge −2, in a trap that the film has anyway or that the defect made."]}], "vertical_levels": [{"from_charge": "0", "to_charge": "−1", "above_valence_edge_in_hse06_ev": 3.3, "below_conduction_edge_in_hse06_ev": 0.84}, {"from_charge": "−1", "to_charge": "0", "above_valence_edge_in_hse06_ev": 1.96, "below_conduction_edge_in_hse06_ev": 2.18}], "states_in_hse06": [{"charge": "+1", "unpaired_electrons": 1, "carriers": "some trapped elsewhere in the film", "lowest_of_the_charges_tried_at_fermi_levels": "below 0.33 eV", "formation_energy_in_r2scan_ev": -0.99, "correction_included_in_hse06_ev": 0.3, "bonds_of_the_added_Ti": "N at 1.88, N at 1.94, N at 2.00, N at 2.03, N at 2.07 Å", "atoms_with_most_spin": [{"atom": "N6", "spin": 0.75, "from_the_added_atom_angstrom": 4.5, "bonds": "Si at 1.65, Si at 1.69 Å"}, {"atom": "N17", "spin": 0.11, "from_the_added_atom_angstrom": 6.2, "bonds": "Si at 1.73, Si at 1.74, Si at 1.83 Å"}], "other_minima": [{"uncorrected_energy_over_this_in_hse06_ev": 0.33, "unpaired_electrons": 1}], "unpaired_electrons_tried_in_either_method": [1], "starts": {"HSE06": 3, "r²SCAN": 15}, "largest_force_ev_per_angstrom": 0.005, "relaxed_positions_of_atoms_that_moved_over_0.15_angstrom": {"N6": [5.84, 0.41, 6.91], "N14": [4.19, 7.74, 6.65], "N44": [5.33, 8.14, 3.48]}}, {"charge": "0", "unpaired_electrons": 0, "lowest_of_the_charges_tried_at_fermi_levels": "above 0.33 eV and below 2.62 eV", "formation_energy_in_r2scan_ev": -1.19, "bonds_of_the_added_Ti": "N at 1.88, N at 1.94, N at 2.01, N at 2.02, N at 2.08 Å", "unpaired_electrons_tried_in_either_method": [0], "starts": {"HSE06": 1, "r²SCAN": 7}, "largest_force_ev_per_angstrom": 0.016, "relaxed_positions_of_atoms_that_moved_over_0.15_angstrom": {"N14": [4.18, 7.72, 6.66]}}, {"charge": "−1", "unpaired_electrons": 1, "carriers": "on or beside the defect", "formation_energy_in_r2scan_ev": 1.07, "correction_included_in_hse06_ev": 0.13, "bonds_of_the_added_Ti": "N at 1.93, N at 1.99, N at 2.07, N at 2.10, N at 2.15 Å", "atoms_with_most_spin": [{"atom": "Ti112", "spin": 0.86}], "other_minima": [{"uncorrected_energy_over_this_in_hse06_ev": 0.13, "unpaired_electrons": 1, "carriers": "some trapped elsewhere in the film"}], "unpaired_electrons_tried_in_either_method": [1], "starts": {"HSE06": 2, "r²SCAN": 7}, "largest_force_ev_per_angstrom": 0.011, "relaxed_positions_of_atoms_that_moved_over_0.15_angstrom": {"N14": [4.14, 7.72, 6.71], "N44": [5.4, 8.12, 3.4], "N51": [2.88, 6.78, 4.32], "N61": [0.85, 4.42, 5.42]}}, {"charge": "−2", "unpaired_electrons": 0, "carriers": "some trapped elsewhere in the film", "lowest_of_the_charges_tried_at_fermi_levels": "above 2.62 eV", "formation_energy_in_r2scan_ev": 2.84, "correction_included_in_hse06_ev": 0.59, "bonds_of_the_added_Ti": "N at 1.91, N at 1.93, N at 1.99, N at 1.99, N at 2.12 Å", "trapped_pairs": [{"what": "a pair of electrons", "mainly_on": [{"atom": "Si79", "share": 0.28, "from_the_added_atom_angstrom": 5.4, "bonds": "N at 1.73, N at 1.75, N at 1.78 Å"}, {"atom": "N1", "share": 0.12, "from_the_added_atom_angstrom": 6.2, "bonds": "Si at 1.72, Si at 1.75, Si at 1.79 Å"}]}], "other_minima": [{"uncorrected_energy_over_this_in_hse06_ev": 0.41, "unpaired_electrons": 2}, {"uncorrected_energy_over_this_in_hse06_ev": 1.84, "unpaired_electrons": 2, "carriers": "on or beside the defect"}, {"uncorrected_energy_over_this_in_hse06_ev": 2.17, "unpaired_electrons": 0, "carriers": "on or beside the defect"}], "unpaired_electrons_tried_in_either_method": [0, 2], "starts": {"HSE06": 4, "r²SCAN": 16}, "largest_force_ev_per_angstrom": 0.034, "relaxed_positions_of_atoms_that_moved_over_0.15_angstrom": {"N1": [8.71, 4.5, 0.8], "N7": [4.99, 3.31, 2.46], "N14": [4.23, 7.7, 6.64], "N20": [9.62, 6.37, 9.76], "N25": [4.87, 5.14, 4.36], "N57": [3.69, 1.33, 3.02], "N61": [0.87, 4.41, 5.4], "Si68": [5.65, 4.92, 2.79], "Si79": [6.41, 3.21, 1.39], "Si100": [3.39, 2.81, 2.18], "Si102": [3.07, 5.05, 4.11]}}]}